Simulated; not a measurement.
{"formula": "Cs2PdAuO4", "space_group": "Amm2", "property": "Mössbauer parameters", "of": {"nucleus": "197Au"}, "method": {"name": "r²SCAN", "program": "dft", "known_error": "Those of linear gold(I) were 11 to 38% too small, and those of square-planar gold(III) up to 1.9 mm/s off, most of all where the measured one is near zero. These runs use the DFT code's usual PAW data, as the ground state did."}, "notes": ["The hyperfine field rests on the calculated magnetic order, leaves out its orbital and dipolar parts, which can be as large, and isn't given as a value. It has hardly been tested at this nucleus, and may be several times off.", "Spin–orbit coupling is left out, which can move the gradients at and beside Au. In our tests it moved some heavy elements' by next to nothing, and Bi's in Bi₂Se₃ by over half.", "The gradients are those of the magnetic state, whose order, uneven filling of the orbitals or slight distortion can give a site a gradient or an asymmetry that the structure's symmetry forbids.", "A range runs over a site's atoms, which the magnetic state makes differ.", "The line was fitted to shifts from −1.47 to +2.45 mm/s, so one outside that range may be further off.", "The remaining notes are on the crystal's structure and ground state.", "r²SCAN can choose the wrong magnetic order, or give one to a crystal that really has none."], "caution": "The crystal's structure or ground state is in some doubt; see the notes after the results.", "structure": {"cell": {"a": 5.987, "b": 5.199, "c": 12.549}, "sites": [["Cs", "2a", 0, 0, 0], ["Cs", "2b", 0.5, 0, 0.3825], ["Pd", "2a", 0, 0, 0.693], ["Au", "2b", 0.5, 0, 0.6887], ["O", "4c", 0.2448, 0, 0.5867], ["O", "4c", 0.2535, 0, 0.795]], "relaxed_in": "r²SCAN", "starting_structure": "a calculated one from the Open Quantum Materials Database"}, "values": {"sites": {"Au": {"isomer_shift_mm_per_s": null, "quadrupole_splitting_mm_per_s": {"from": 2.69, "to": 2.81}, "Vzz_1e21_V_per_m2": {"from": 23.3, "to": 24.6}, "asymmetry": {"from": 0.7, "to": 0.76}, "Vzz_axis": "along b", "contact_hyperfine_field_T": null}}}, "ground_state": {"method": "r²SCAN", "program": "dft", "energy_above_hull_meV_per_atom": 27, "magnetic_order": "ferromagnetic", "kind_of_order_is_decided_in_this_method": false}, "notes_on_the_results": {"notes": ["The parameters are for atoms at rest. Velocities are for the γ ray of 77.3 keV. The splitting has the sign of eQVzz, for the ground level's tabulated quadrupole moment Q of +547 mb (Stone, IAEA, INDC(NDS)-0833, 2021).", "At Au the isomer shift comes out as +2.77 to +2.85 mm/s.", "At Au the calculation gives a contact hyperfine field of −16.6 to −16.0 T, counted as positive along the crystal's net spin moment.", "By Löwdin's projections in the DFT code, Au's d orbitals hold 8.95 electrons, and dxy + dx²−y² − (dxz + dyz)/2 − dz² is −0.63, with z along the axis of Vzz. These counts move charge from anions to cations, so they compare only between sites with like neighbours, and to about 0.03 electron. A positive imbalance makes Vzz more positive, but uneven p orbitals, which aren't counted, often outweigh it.", "The isomer shift is against a source in Pt, from the density at the nucleus by a straight line that is fitted to the measured shifts of 12 sites. It misses those by nearly a fifth of their range, so the shift isn't given as a value.", "The remaining notes are on the crystal's structure and ground state.", "The magnetic order is undecided, since an order that lay near or below parallel spins in rougher runs has no final run on this structure.", "A distortion to a lower symmetry shifts atoms by up to 0.05 Å, which is averaged out in the structure that is given.", "Without a U, the gap in r²SCAN of a compound with moments on an open d shell can be several times too narrow."]}, "run_times": {"this_property": ["r²SCAN single point with electric field gradients (32 atoms, 160 k-points, spin-polarised): 6.9 min on 16 vCPUs (Intel Xeon).", "r²SCAN single point (32 atoms, 160 k-points, spin-polarised): 8.7 min on 16 vCPUs (Intel Xeon).", "Together these used 4.1 vCPU-hours."]}}